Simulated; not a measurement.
{"formula": "LiHoS2", "space_group": "R-3m", "property": "Seebeck coefficient against doping and temperature", "of": {"carriers": "holes"}, "method": {"name": "Boltzmann equation at a constant relaxation time, on HSE06's bands without spin–orbit coupling, as our own script fitted them to its levels and r²SCAN's", "program": "Our DFT code and BoltzTraP2 26.3.1", "known_error": "In our only tests with gaps over 1 eV in r²SCAN, on three oxides and TiCoSb, whose gaps reach 2.2 eV, it fell short of all 14 measured coefficients, typically by a third. Those tests were with spin–orbit coupling."}, "notes": ["BoltzTraP2 interpolated the bands from 310 k-points that symmetry leaves distinct, and misses further points near the edges by about 3 meV.", "Each mass is that of one parabolic band with as many holes and the same conductivity or Seebeck coefficient.", "The values without an axis are for grains of all orientations side by side.", "While one sign of carrier conducts, the coefficient depends on how the relaxation time changes with energy, and not on its length. The second set of values has scattering in proportion to the density of states, which in doped crystals missed measurements by more, nearly always falling short, and sometimes had the wrong sign.", "Doping only moves the Fermi level in the static crystal's bands, which is crude at 10²¹ per cm³. Phonon drag and polarons are left out, and whether the crystal can be so doped or so heated isn't calculated.", "The remaining notes are on the crystal's structure and ground state.", "Ho is calculated as trivalent, with its 4f electrons held in the core, so their moment and levels are left out. Its PAW file is pslibrary's, regenerated with an added f projector that was set by agreement with VASP.", "The gap in r²SCAN is usually too narrow, but the 4f levels that are left out, above all Pr's and Tb's, can really lie inside a wide gap, and make the real one narrower still."], "caution": "Some of these results are doubtful; see the notes after them.", "values": {"net_doping_per_cm3": [1e+18, 1e+19, 1e+20, 1e+21], "seebeck_coefficient_microvolt_per_K": {"300 K": [574, 376, 179, 58], "600 K": [653, 455, 260, 109], "900 K": [714, 516, 320, 151]}, "seebeck_coefficient_with_scattering_by_density_of_states_microvolt_per_K": {"300 K": [565, 366, 166, 16], "600 K": [614, 415, 216, 48], "900 K": [653, 455, 258, 83]}, "seebeck_coefficient_by_axis_microvolt_per_K": {"a": {"300 K": [603, 404, 207, 80], "600 K": [698, 500, 305, 138], "900 K": [759, 561, 364, 179]}, "c": {"300 K": [563, 364, 165, 31], "600 K": [624, 425, 228, 68], "900 K": [670, 472, 276, 105]}}, "conductivity_over_relaxation_time_1e18_per_ohm_m_s": {"300 K": [0.031, 0.31, 3.1, 28], "600 K": [0.03, 0.3, 3.0, 27], "900 K": [0.029, 0.28, 2.8, 27]}, "conductivity_over_relaxation_time_by_axis_1e18_per_ohm_m_s": {"a": {"300 K": [0.014, 0.14, 1.5, 24], "600 K": [0.018, 0.18, 1.9, 24], "900 K": [0.021, 0.21, 2.1, 25]}, "c": {"300 K": [0.067, 0.66, 6.4, 37], "600 K": [0.055, 0.54, 5.2, 34], "900 K": [0.044, 0.44, 4.2, 30]}}, "fermi_level_below_the_valence_band_top_eV": {"300 K": [-0.12, -0.06, 0.01, 0.19], "600 K": [-0.28, -0.16, -0.03, 0.17], "900 K": [-0.46, -0.29, -0.1, 0.14]}, "conductivity_mass_in_electron_masses": {"300 K": [0.9, 0.9, 0.9, 1.0], "600 K": [0.94, 0.94, 0.95, 1.0], "900 K": [0.99, 0.99, 1.0, 1.1]}, "seebeck_mass_in_electron_masses": {"300 K": [1.9, 1.9, 1.7, 2.0], "600 K": [1.7, 1.7, 1.7, 2.0], "900 K": [1.8, 1.8, 1.9, 2.1]}, "highest_power_factor_over_relaxation_time_1e10_W_per_m_K2_s": {"300 K": 10, "600 K": 33, "900 K": 60}, "doping_at_that_power_factor_per_cm3": {"300 K": 1e+20, "600 K": 1e+21, "900 K": 1e+21}, "seebeck_coefficient_at_that_power_factor_microvolt_per_K": {"300 K": 166, "600 K": 109, "900 K": 151}, "gap_of_these_bands_eV": 2.88}, "structure": {"cell": {"a": 3.883, "c": 18.489}, "sites": [["Li", "3a", 0, 0, 0], ["Ho", "3b", 0, 0, 0.5], ["S", "6c", 0, 0, 0.2495]], "relaxed_in": "r²SCAN", "starting_structure": "a calculated one from the Materials Project"}, "ground_state": {"method": "r²SCAN", "program": "our DFT code", "energy_above_hull_meV_per_atom": 0, "magnetic_order_without_4f_moments": "none"}, "notes_on_the_results": {"notes": ["The bands are r²SCAN's, corrected by a fit to HSE06's own levels at 58 k-points. Near the edges the fit misses a point that is left out of it by about 1 meV, on average.", "The bands have a gap of 2.88 eV, against a gap of 2.36 eV in r²SCAN. The 4f electrons of Ho are held in the core. That leaves out their moments, which would scatter the carriers, and their levels, which may lie in the gap and trap them.", "Within 0.3 eV of their top, the valence bands have maxima at Γ (one valley) and at Γ (one valley, shared by 2 bands, 0.14 eV lower).", "These bands leave out spin–orbit coupling, which our DFT code can't give with the PAW files that we made to hold 4f in the core. It would change the coefficient wherever it splits or moves a band's edge. In VASP's r²SCAN, the bands have a gap of 2.37 eV with it, and a gap of 2.39 eV without.", "The highest power factor is sought among the dopings of 10¹⁷ to 10²¹ per cm³ that give the coefficient the carriers' own sign, and leave the Fermi level within 0.5 eV of the gap. At 600 and 900 K it is still rising at one of those limits.", "The remaining notes are on the crystal's structure and ground state.", "Only estimates put some other structures of this formula higher, so one may still be lower. They rest partly on a stored DFT result in VASP's r²SCAN+rVV10, shifted by a fit to the scale of our DFT code's r²SCAN, and partly on a structure that a learned potential relaxed, and DFT didn't."]}, "run_times": {"this_property": ["Our DFT code, r²SCAN single point with band energies, 4 runs (4 atoms, 108 k-points): from 4 s (bands at 58 k-points) to 7 s (bands at 152 k-points) on 4 vCPUs (AMD EPYC), summing to 20 s.", "Gaussian-process model of a hybrid's correction to the bands, 3 runs: 1 s each on 4 vCPUs (AMD EPYC), summing to 3 s.", "Our DFT code, HSE06 single point with band energies, 2 runs (4 atoms, 64 k-points, light settings): 36 s (bands at 20 k-points) and 83 s (bands at 28 k-points) on 16 vCPUs (AMD EPYC).", "BoltzTraP2, band interpolation and Boltzmann transport (4 atoms, 4 bands, 310 irreducible k-points): 6 s on 4 vCPUs (AMD EPYC).", "BoltzTraP2, band interpolation and search for valleys (4 atoms, 4 bands, 310 irreducible k-points): 4 s on 4 vCPUs (AMD EPYC).", "Together these used 34 vCPU-minutes."]}}